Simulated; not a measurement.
{"formula": "SrLa3Ir", "space_group": "Imma", "property": "plasma frequency and Fermi velocity", "method": {"name": "r²SCAN", "program": "The DFT code and BoltzTraP2 26.3.1", "known_error": "In our tests on 28 metals, its plasma frequencies missed the measured ones by 13% in the median and were mostly too high, most of all in the magnets Fe and FeSn, at 1.7 and 2.6 times the measured."}, "notes": ["BoltzTraP2 interpolated the bands from 621 irreducible k-points. The sums over the Fermi surface are at 300 K, without spin–orbit coupling. The plasma frequency is Drude's, unscreened. All electrons are taken to have one mean free path λ, which isn't calculated. Correlations that make electrons heavier are left out."], "values": {"plasma_frequency_eV": 2.11, "rms_fermi_velocity_1e5_m_per_s": 2.44, "resistivity_times_mean_free_path_1e-16_ohm_m2": 28.8, "lowest_plasma_frequency_eV": 1.75, "highest_plasma_frequency_eV": 2.57, "resistivity_times_mean_free_path_along_best_axis_1e-16_ohm_m2": 20.4, "resistivity_times_mean_free_path_along_worst_axis_1e-16_ohm_m2": 36.4}, "structure": {"cell": {"a": 8.168, "b": 11.636, "c": 8.057}, "sites": [["Sr", "4e", 0, 0.25, 0.4424], ["La", "4e", 0, 0.25, 0.9599], ["La", "8g", 0.25, 0.5177, 0.25], ["Ir", "4a", 0, 0, 0]], "relaxed_in": "r²SCAN", "starting_structure": "a calculated one from the Open Quantum Materials Database"}, "ground_state": {"method": "r²SCAN", "program": "dft", "energy_above_hull_meV_per_atom": 69, "magnetic_order": "none"}, "notes_on_the_results": {"notes": ["The plasma frequency is 2.57 eV along a, 1.91 along b and 1.75 along c, with a root mean square of 2.11. On their own k-mesh, these sums have 1.10 states per eV and atom at the Fermi level.", "The resistivity times λ is 20.4 × 10⁻¹⁶ Ω m² along a, 36.0 along b and 36.4 along c, with a harmonic mean of 28.8."]}, "run_times": {"this_property": ["r²SCAN single point with band energies, 7 runs (10 atoms, 5×5×5 k-mesh): from 13 s (bands at 40 k-points) to 42 s (bands at 621 k-points) on 16 vCPUs (AMD EPYC), summing to 3.3 min.", "BoltzTraP2, band interpolation and Boltzmann transport, 4 runs (10 atoms): from 4 s (9 bands, 40 irreducible k-points) to 5 s (10 bands, 621 irreducible k-points) on 4 vCPUs (AMD EPYC), summing to 17 s.", "Together these used 54 vCPU-minutes."]}}